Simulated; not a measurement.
{"formula": "Fe2NiPd", "space_group": "P4/mmm", "property": "relaxed structure and formation energy", "method": {"name": "r²SCAN", "program": "dft", "known_error": "On magnetic metals in our tests, it missed measured formation enthalpies by 0.08 eV per atom and volumes by 2% on average. Its competing phases and elements may have used any of our builds. Put on one zero, their energies agreed within 0.13 meV per atom in nine of ten, but about one magnetic run in fifty ended in another state."}, "notes": ["A learned potential took the relaxation's first steps, and DFT finished it. No distortion of lower symmetry was looked for, except any that an order of spins or orbitals brings, so the crystal may be unstable against one.", "The hull is built from a list of measured and predicted phases of these elements, in the same method. Most of those were relaxed by a learned potential and then loosely by DFT, which in a few left the potential's cell as it was.", "In our tests the cohesive energies of 22 transition metals missed by 0.4 eV per atom on average, and a compound carries its elements' errors in proportion.", "The states at the Fermi level are averaged over about 0.1 eV.", "The formation energy is relative to ferromagnetic bcc Fe, ferromagnetic fcc Ni and fcc Pd (ferromagnetic in r²SCAN, unlike the real metal; the moments lower that metal by about 10 meV per Pd atom).", "Our list of phases has no other structure of this formula, so none was compared.", "r²SCAN puts the magnetic metals Cr, Fe and Co too low in energy beside many of their compounds, so one that has been made can seem unstable, most of all where that element is among its competing phases. In our tests, the formation energies of CoSb, Co₂P, Zr₂Co, HfCo₂, FeGe, FeSi and Cr₃Si lay about 0.1 to 0.2 eV per atom above measured ones, but those of Pt's alloys with Cr or Fe (CrPt₃, FePt, FePt₃ and Fe₃Pt) lay about as far below.", "r²SCAN can give a metal moments that are too large, or that the real one lacks, and can choose the wrong order."], "structure": {"cell": {"a": 2.624, "c": 7.236}, "sites": [["Fe", "2g", 0, 0, 0.2329], ["Ni", "1c", 0.5, 0.5, 0], ["Pd", "1d", 0.5, 0.5, 0.5]], "relaxed_in": "r²SCAN", "before_relaxation": {"source": "a calculated one from the Alexandria database", "space_group": "P4/mmm", "cell": {"a": 2.622, "c": 7.342}, "sites": [["Fe", "2g", 0, 0, 0.2335], ["Ni", "1c", 0.5, 0.5, 0], ["Pd", "1d", 0.5, 0.5, 0.5]]}}, "values": {"formation_energy_eV_per_atom": -0.088, "energy_above_hull_meV_per_atom": 28, "cohesive_energy_eV_per_atom": 4.61, "band_gap_eV": 0.0, "states_at_fermi_level_per_eV_per_atom": 0.62, "unenhanced_sommerfeld_coefficient_mJ_per_K2_per_mol_of_atoms": 1.47, "density_g_per_cm3": 9.22, "volume_Å3_per_atom": 12.46, "magnetic_order": "ferromagnetic", "kind_of_order_is_decided_in_this_method": true, "net_moment_μB_per_formula_unit": 7.06, "dimensions_of_bonding": 3, "is_polar": false, "nearest_neighbours_Å": {"Fe–Ni": 2.51, "Pd–Pd": 2.62}, "neighbours": {"Fe": "4 Ni at 2.51 Å, 4 Fe at 2.62 Å and 4 Pd at 2.68 Å [cuboctahedron]", "Ni": "8 Fe at 2.51 Å and 4 Ni at 2.62 Å [cuboctahedron]", "Pd": "4 Pd at 2.62 Å and 8 Fe at 2.68 Å [cuboctahedron]"}, "shortest_distances_of_other_pairs_Å": {"Ni–Pd": 3.62}, "lowest_mixture_of_other_formulas": [{"formula": "FeNi", "space_group": "P4/mmm", "share_of_atoms": 0.464, "formation_energy_eV_per_atom": -0.105, "structure_is_from": "the Materials Project"}, {"formula": "FePd2", "space_group": "I4/mmm", "share_of_atoms": 0.375, "formation_energy_eV_per_atom": -0.161, "structure_is_from": "Alexandria"}, {"formula": "Fe8Ni", "space_group": "I4/mmm", "share_of_atoms": 0.161, "formation_energy_eV_per_atom": -0.044, "structure_is_from": "Alexandria"}], "energy_above_that_mixture_meV_per_atom": 28}, "run_times": {"relaxation_and_ground_state": ["The learned potential PET-OMat, first guess at the structure, which DFT may not use (4 atoms): 10 s on 4 vCPUs (AMD EPYC).", "r²SCAN single point, 16 runs: from 5 s (4 atoms, 600 k-points, light settings) to 46 s (8 atoms, 392 k-points, spin-polarised, light settings) on 4 vCPUs (Intel Xeon), summing to 4.2 min.", "r²SCAN single point (8 atoms, 2,028 k-points, spin-polarised): 12 s on 16 vCPUs (AMD EPYC).", "r²SCAN relaxation, 2 runs (4 atoms, 726 k-points, spin-polarised): 17 s (5 steps) and 47 s (8 steps) on 4 vCPUs (Intel Xeon).", "r²SCAN relaxation, 5 runs (spin-polarised): from 6 s (8 atoms, 392 k-points, 4 steps) to 49 s (4 atoms, 4,056 k-points, 5 steps) on 16 vCPUs, summing to 2.6 min.", "r²SCAN single point (8 atoms, 300 k-points, spin-polarised, light settings): 27 s on 4 vCPUs (Intel Xeon).", "r²SCAN single point with band energies (4 atoms, 4,056 k-points, bands at 355 k-points, spin-polarised): 18 s on 16 vCPUs (Intel Xeon).", "Together these used 73 vCPU-minutes."]}}